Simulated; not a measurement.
{"formula": "Y2Au2Si3", "space_group": "Cmcm", "property": "Bader charges", "method": {"name": "r²SCAN, with Bader's analysis of the density", "program": "our DFT code", "known_error": "In our tests on over 100 crystals, our DFT code's and VASP's mean charges of an element differed by 0.01 e in the median, and by about 0.3 e at most, in perchlorates, where our DFT code's match a calculation with all the electrons."}, "notes": ["Sites are numbered by element in the order of the structure's list, and are given only where an element's atoms differ by 0.05 e or more.", "A Bader charge is not an oxidation state: in a salt it's usually smaller, and in an alloy it also counts how the atoms share the space.", "Our own script averages the atoms' charges, and gives any maximum of the density on a bond between two like atoms of a non-metal or metalloid to those atoms.", "Electrons between the atoms, as in an electride, count as an atom's unless the density has a maximum there.", "The values leave out spin–orbit coupling."], "values": {"mean_charges_e": {"Y": 1.67, "Au": -1.0, "Si": -0.45}, "charges_of_unlike_sites_e": {"Y1": 1.64, "Y2": 1.7, "Si1": 0.09, "Si2": -0.72}, "mean_basin_volumes_Å3": {"Y": 15.5, "Au": 22.5, "Si": 19.1}}, "structure": {"cell": {"a": 4.279, "b": 18.066, "c": 6.897}, "sites": [["Y", "4c", 0, 0.0506, 0.25], ["Y", "4c", 0, 0.8472, 0.25], ["Au", "8f", 0, 0.3156, 0.549], ["Si", "4c", 0, 0.2233, 0.25], ["Si", "8f", 0, 0.4434, 0.0773]], "relaxed_in": "r²SCAN", "starting_structure": "a calculated one from the Alexandria database"}, "ground_state": {"method": "r²SCAN", "program": "our DFT code", "energy_above_hull_meV_per_atom": 61, "magnetic_order": "none"}, "run_times": {"this_property": ["Our DFT code, r²SCAN single point with Bader charges (14 atoms, 360 k-points): 18 s on 16 vCPUs (AMD EPYC)."]}}